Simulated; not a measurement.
{"formula": "CaAlSiN3", "space_group": "P2_1", "property": "second-order optical susceptibility", "method": {"name": "r²SCAN perturbation theory to third order, for the electrons at low frequency with the ions held", "program": "The DFT code, with our own scripts for the figures over directions", "known_error": "In our tests on 17 crystals with gaps over 1.5 eV in r²SCAN, a main entry was typically 15% from the one measured with infrared light and at worst 3 times it, in NaNO₂, and small entries were far rougher."}, "notes": ["The response has local fields but no excitons, and keeps r²SCAN's own gap, which is about 3.9 eV on its k-mesh, though a mesh can miss the band edges.", "d is half of χ⁽²⁾, in Voigt's notation with x along a, y along b and z normal to both. Symmetry, and Kleinman's at low frequency, gives the entries that aren't listed, and all change sign in the inverted crystal.", "A powder's d is Kurtz and Perry's root mean square over orientations, which ignores phase matching. The largest d is a size, without its sign.", "Miller's ratio is the powder's d over the cube of the mean linear susceptibility.", "The remaining notes are on the crystal's structure and ground state.", "The gap in r²SCAN is typically 20 to 30% too narrow, by our tests."], "values": {"powder_d_pm_per_V": 1.25, "largest_d_with_pump_and_harmonic_polarised_alike_pm_per_V": 2.02, "light_polarised_for_that_d": "along b", "d_pm_per_V": {"d22": -2.02, "d23": 1.18, "d16": 1.07, "d14": -0.48}, "refractive_indices_for_light_polarised": {"at θ = 89° from z and φ = 0° from x": 2.076, "along b": 2.093, "at θ = 1° from z and φ = 180° from x": 2.121}, "miller_ratio_pm_per_V": 0.032}, "structure": {"cell": {"a": 5.648, "b": 5.043, "c": 5.662, "beta": 119.6}, "sites": [["Ca", "2a", 0.1905, 0, 0.0059], ["Al", "2a", 0.1683, 0.4686, 0.6528], ["Si", "2a", 0.4833, 0.9722, 0.6499], ["N", "2a", 0.1739, 0.1059, 0.5836], ["N", "2a", 0.2604, 0.5061, 0.0166], ["N", "2a", 0.4213, 0.6305, 0.5672]], "relaxed_in": "r²SCAN", "starting_structure": "a guess, made by putting other elements into another crystal's structure, and relaxing or resizing it with learned potentials"}, "ground_state": {"method": "r²SCAN", "program": "dft", "energy_above_hull_meV_per_atom": 0, "magnetic_order": "none"}, "run_times": {"this_property": ["r²SCAN DFPT Raman tensors and χ⁽²⁾ with their ground state (12 atoms, 3×3×3 k-mesh, 80-point k-mesh for the density and further k-points of its own for the field's response): 59 s on 16 vCPUs (AMD EPYC)."]}}